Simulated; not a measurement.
{"formula": "Hg2P2Se6", "space_group": "C2/c", "property": "point defect", "of": {"defect": "S on Se's site", "site": ["Se", "8f", 0.1188, 0.4186, 0.1227]}, "method": {"name": "HSE06 supercell at one k-point, with the atoms held where r²SCAN+rVV10 left them after a search in PBEsol, and corrected for its size", "program": "VASP 6.6.1, with our DFT code for the band gap and the permittivities, and pydefect 0.10.1 for the correction"}, "notes": ["Charges from +2 to −2 were calculated, in a supercell of 60 atoms whose images lie 11.4 Å apart. There, at one mean-value k-point, away from Γ, VASP relaxed 18 defect structures with PBEsol, and then, with r²SCAN+rVV10, the best at each charge that the defect held. A relaxation stops, often at its first step in the second functional, once it is predicted to gain under 4 meV more in the first or 8 meV in the second, and that gain is counted. One that runs out of steps may have up to 50 meV left. The size correction (after Kumagai and Oba) uses a static permittivity taken as 7.7 to 17.9 by axis. In our DFT code's perturbation theory with r²SCAN a polar vibration is too near zero in frequency to fix the permittivity, and that vibration is taken as real and very soft. Of three sites it is on the one that is lowest at a charge of 0, by 0.01 and 0.03 eV in PBEsol. Its other charges were started only there, and on another site its levels may differ.", "An electron that might trap itself beside it wasn't sought. Only the nearest neighbours are listed, so longer bonds may be left out.", "The remaining notes are on the crystal's structure and ground state.", "The gap in r²SCAN+rVV10 is typically 20 to 30% too narrow, by our tests."], "structure": {"cell": {"a": 6.572, "b": 11.445, "c": 13.691, "beta": 98.28}, "sites": [["Hg", "8f", 0.1765, 0.0918, 0.4393], ["P", "8f", 0.206, 0.2339, 0.9168], ["Se", "8f", 0.1188, 0.4186, 0.1227], ["Se", "8f", 0.1279, 0.1996, 0.6124], ["Se", "8f", 0.2142, 0.1096, 0.1583]], "relaxed_in": "r²SCAN+rVV10", "starting_structure": "a measured one from the Crystallography Open Database"}, "values": {"host_band_gap_eV": 1.9, "stable_charges": [0], "transition_levels": []}, "ground_state": {"method": "r²SCAN+rVV10", "program": "our DFT code", "energy_above_hull_meV_per_atom": 0, "magnetic_order": "none"}, "notes_on_the_results": {"notes": ["VASP then ran HSE06 on three of the defect's structures and on the perfect cell, with the atoms held. Those are the states that were stable in r²SCAN or might become so, and the hybrid hasn't tested any other charge. The valence-band top is the perfect cell's highest level, moved by r²SCAN's step from its k-point to the true top, and the gap of 1.9 eV is HSE06's by our DFT code. These values leave out spin–orbit coupling, which narrows the ground state's gap by 0.04 eV.", "The defect is neutral at every Fermi level, with no level found in the gap. No positive state was found to be stable in the gap. No negative state was found to be stable in the gap (though the crossing (0/−2) lies only 0.23 eV inside the conduction band).", "Counting from the valence-band top, the study from r²SCAN+rVV10's energies, in the same gap, has no level in the gap.", "At a charge of 0, it has 1 P at 2.02 Å and 1 Hg at 2.52 Å, where Se had 1 P at 2.20 Å and 1 Hg at 2.60 Å."], "on_the_method": {"known_error": "This sort of defect wasn't checked systematically, but donors' levels deeper than 0.1 eV were 0.3 eV from measured ones on average, and anion vacancies' 0.5 eV."}}, "run_times": {"this_property": ["Our DFT code, r²SCAN single point (20 atoms, 24 k-points): 17 s on 4 vCPUs (AMD EPYC).", "Our DFT code, r²SCAN single point (20 atoms, 105 k-points): 13 s on 16 vCPUs (AMD EPYC).", "Our DFT code, r²SCAN single point with band energies, 3 runs (20 atoms): from 7 s (45 k-points, bands at 4 k-points) to 27 s (24 k-points, bands at 67 k-points) on 16 vCPUs, summing to 53 s.", "Our DFT code, r²SCAN single point with band energies, 2 runs (20 atoms, 24 k-points): 19 s (bands at 5 k-points) and 24 s (bands at 8 k-points) on 4 vCPUs (AMD EPYC).", "Our DFT code, HSE06 single point with band energies (20 atoms, 30 k-points, bands at 4 k-points): 3.0 min on 32 vCPUs (Intel Xeon).", "Our DFT code, r²SCAN DFPT Γ-point phonons, permittivity and Born charges with their ground state (20 atoms, 50 k-points, further k-points of its own for the field's response): 1.8 min on 16 vCPUs (AMD EPYC).", "pydefect, finite-size charge corrections, 18 runs: 2 to 3 s each on 4 vCPUs, summing to 41 s.", "Its runs, timed or not, include those on the perfect crystal, and the semilocal search for the defect's structures."]}}